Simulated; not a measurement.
{"formula": "CsRbCl2F8", "space_group": "I-4", "property": "effective masses", "method": {"name": "r²SCAN without spin–orbit coupling or phonons, as the bare bands' conductivity masses, averaged over each edge's carriers at 300 K", "program": "The DFT code and BoltzTraP2 26.3.1", "known_error": "We have no test on bands as narrow as its holes', whose masses depend strongly on the functional, and whose real carriers often hop as small polarons, while in our tests the electrons' masses of 12 semiconductors were 8% off HSE06's."}, "notes": ["A carrier's mass is the harmonic mean over directions.", "The distance to the next band is the least at one k-point, among the states within 0.1 eV of the edge.", "Values are capped at 50 mₑ. A heavier mass is only rough, and the interpolation's noise can make it far too light.", "Coordinates of k are in the reciprocal axes of the conventional cell.", "The remaining notes are on the crystal's structure and ground state.", "The gap of a halide in r²SCAN is typically 25 to 35% too narrow, by our tests."], "structure": {"cell": {"a": 6.175, "c": 11.249}, "sites": [["Cs", "2a", 0, 0, 0], ["Rb", "2c", 0, 0.5, 0.25], ["Cl", "2b", 0, 0, 0.5], ["Cl", "2d", 0, 0.5, 0.75], ["F", "8g", 0.0055, 0.294, 0.4942], ["F", "8g", 0.1029, 0.7757, 0.7534]], "relaxed_in": "r²SCAN", "starting_structure": "a calculated one from the Alexandria database"}, "values": {"electron_mass_mₑ": 2.2, "electron_masses_by_direction_mₑ": {"in the ab plane": 1.5, "along c": "over 50"}, "electron_density_of_states_mass_mₑ": 11, "effective_density_of_conduction_states_at_300_K_per_cm3": 9.2e+20, "conduction_bottom_at": "zone-boundary point k = (0.5, 0, 0.5)", "distance_to_the_next_conduction_band_eV": 0.01, "hole_mass_mₑ": 5.0, "hole_masses_by_direction_mₑ": {"in the ab plane": 7.5, "along c": 3.0}, "hole_density_of_states_mass_mₑ": 4.9, "effective_density_of_valence_states_at_300_K_per_cm3": 2.8e+20, "valence_top_at": "Γ", "distance_to_the_next_valence_band_eV": 0.42}, "ground_state": {"method": "r²SCAN", "program": "dft", "energy_above_hull_meV_per_atom": 23, "magnetic_order": "none"}, "notes_on_the_results": {"notes": ["Electrons, whose edge lies at the zone-boundary point k = (0.5, 0, 0.5): 1.47 mₑ in the ab plane and 270 along c, with a harmonic mean of 2.20. Their density-of-states mass, with all bands and valleys, is 11.0 mₑ. At the edge's own wavevector, the next band lies 0.04 eV higher. Among the states within 0.1 eV of the edge, that vertical distance falls to about 0.01 eV."]}, "run_times": {"this_property": ["r²SCAN single point with band energies, 3 runs (12 atoms, 4×4×4 k-mesh): from 15 s (bands at 1 k-point) to 21 s (bands at 39 k-points) on 4 vCPUs (Intel Xeon), summing to 54 s.", "r²SCAN single point with band energies, 4 runs (12 atoms, 4×4×4 k-mesh): from 17 s (bands at 266 k-points) to 25 s (bands at 320 k-points) on 16 vCPUs (Intel Xeon), summing to 82 s.", "BoltzTraP2, band interpolation and Boltzmann transport (12 atoms, 6 bands, 556 irreducible k-points): 19 s on 4 vCPUs (Intel Xeon).", "Together these used 27 vCPU-minutes."]}}